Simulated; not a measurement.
{"formula": "MnIrPtAl", "space_group": "I-4m2", "property": "plasma frequency and Fermi velocity", "method": {"name": "r²SCAN", "program": "The DFT code and BoltzTraP2 26.3.1", "known_error": "In our tests on 28 metals, its plasma frequencies missed the measured ones by 13% in the median and were mostly too high, most of all in the magnets Fe and FeSn, at 1.7 and 2.6 times the measured."}, "notes": ["BoltzTraP2 interpolated the bands from 180 irreducible k-points. The sums over the Fermi surface are at 300 K, without spin–orbit coupling. The plasma frequency is Drude's, unscreened. All electrons are taken to have one mean free path λ, which isn't calculated. Correlations that make electrons heavier are left out.", "These are the figures of the magnetic order that is given, and can change much with that order.", "The remaining notes are on the crystal's structure and ground state.", "r²SCAN can give a metal moments that are too large, or that the real one lacks, and can choose the wrong order."], "caution": "The crystal's structure or ground state is in some doubt; see the notes after the results.", "structure": {"cell": {"a": 4.067, "c": 6.829}, "sites": [["Mn", "2a", 0, 0, 0], ["Ir", "2c", 0, 0.5, 0.25], ["Pt", "2d", 0, 0.5, 0.75], ["Al", "2b", 0, 0, 0.5]], "relaxed_in": "r²SCAN", "starting_structure": "a calculated one from the Alexandria database"}, "values": {"plasma_frequency_eV": 3.67, "rms_fermi_velocity_1e5_m_per_s": 6.11, "resistivity_times_mean_free_path_1e-16_ohm_m2": 23.3, "lowest_plasma_frequency_eV": 3.07, "highest_plasma_frequency_eV": 4.64, "resistivity_times_mean_free_path_along_best_axis_1e-16_ohm_m2": 15.3, "resistivity_times_mean_free_path_along_worst_axis_1e-16_ohm_m2": 31.6}, "ground_state": {"method": "r²SCAN", "program": "dft", "energy_above_hull_meV_per_atom": 72, "magnetic_order": "antiferromagnetic"}, "notes_on_the_results": {"notes": ["The plasma frequency is 3.07 eV in the ab plane and 4.64 along c, with a root mean square of 3.67. On their own k-mesh, these sums have 0.20 states per eV and atom at the Fermi level.", "The resistivity times λ is 31.6 × 10⁻¹⁶ Ω m² in the ab plane and 15.3 along c, with a harmonic mean of 23.3.", "The remaining notes are on the crystal's structure and ground state.", "The crystal's relaxation began in space group F-43m with 4 atoms in the primitive cell, and didn't keep that symmetry.", "Against the structure on which the magnetic orders were first compared, the lowest one's relaxation strains the crystal by up to 11.3%."]}, "run_times": {"this_property": ["r²SCAN single point with band energies, 3 runs (8 atoms, 720 k-points, spin-polarised): from 16 s (bands at 180 k-points) to 24 s (bands at 320 k-points) on 16 vCPUs, summing to 58 s.", "BoltzTraP2, band interpolation and Boltzmann transport, 2 runs (8 atoms, 12 bands): 8 s (75 irreducible k-points) and 8 s (180 irreducible k-points) on 4 vCPUs (AMD EPYC).", "Together these used 17 vCPU-minutes."]}}